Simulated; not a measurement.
{"material": "amorphous C₅₁Si₄₉ at 2.469 g/cm³", "nominal_atomic_percent": {"C": 51.0, "Si": 49.0}, "how_its_cells_were_made": "Learned potentials (NEPs) cooled 6 melts of about 100 atoms (starting temperature 3700 to 4200 K) at 8.1 to 37 K/ps, at the stated density. Of several coolings of each, the amorphous one of lowest energy was annealed by the learned potential PET-MAD. The amorphous ones were 3 from the NEP fitted to PBEsol. VASP, in r²SCAN+rVV10 without spin, then relaxed each glass's atoms at 0 K. Springs hindered gas molecules from forming while it was hot. The density is an input. So fast a quench leaves far more dangling bonds than a real film has, and the composition may really crystallise or unmix.", "cell": "Number 2 of 3. One cell's values scatter about the glass's.", "atoms_in_the_cell": {"C": 51, "Si": 49}, "structure": {"method": "A learned potential's quench, last relaxed in r²SCAN+rVV10 by our DFT code.", "cubic_cell_side_angstrom": 11.018, "positions_angstrom": {"C": [[5.11, 3.26, 9.8], [0.11, 4.54, 0.1], [3.42, 4.9, 1.01], [9.22, 4.29, 7.63], [7.22, 2.36, 7.98], [0.58, 7.61, 0.6], [3.47, 4.04, 4.08], [1.01, 2.76, 5.63], [1.98, 0.71, 7.21], [6.62, 0.62, 3.28], [6.75, 1.07, 0.07], [10.85, 9.76, 8.56], [4.34, 0.14, 0.97], [8.49, 7.4, 9.27], [10.97, 7.51, 3.68], [9.36, 9.88, 10.8], [0.3, 6.6, 8.6], [9.06, 6.88, 10.66], [5.51, 5.57, 3.3], [2.63, 8.84, 7.97], [7.71, 4.08, 10.39], [1.24, 5.6, 5.82], [3.35, 5.85, 8.15], [10.24, 1.77, 9.49], [3.39, 5.52, 9.53], [2.29, 0.96, 2.6], [6.28, 5.21, 7.57], [8.43, 9.17, 4.24], [1.17, 3.64, 8.25], [1.47, 10.57, 0.03], [4.17, 2.88, 7.01], [0.88, 4.65, 2.8], [8.32, 0.76, 5.68], [6.72, 3.35, 4.97], [2.13, 2.6, 0.07], [10.14, 1.5, 7.91], [6.27, 9.35, 10.87], [7.75, 10.44, 8.45], [5.64, 8.13, 8.13], [5.8, 3.1, 1.88], [9.56, 7.1, 6.27], [6.0, 6.26, 10.7], [5.55, 8.77, 3.11], [4.46, 7.16, 5.78], [2.26, 0.82, 3.82], [4.82, 0.18, 8.56], [3.59, 8.15, 0.65], [5.86, 9.84, 5.74], [8.27, 5.28, 2.27], [0.05, 10.63, 5.54], [8.11, 6.68, 2.91]], "Si": [[4.05, 6.44, 0.11], [0.17, 0.06, 7.31], [5.8, 1.16, 1.79], [6.73, 10.01, 4.05], [4.83, 8.7, 4.87], [5.34, 2.07, 8.33], [6.08, 9.93, 7.62], [10.91, 6.28, 10.45], [4.37, 5.59, 4.79], [4.38, 4.3, 2.42], [6.37, 7.11, 3.0], [1.69, 4.15, 1.18], [6.21, 4.83, 9.45], [10.74, 3.15, 7.1], [7.81, 5.65, 0.37], [3.5, 3.84, 10.46], [0.94, 8.36, 8.31], [0.04, 6.83, 5.3], [8.67, 3.08, 9.16], [0.54, 6.61, 2.28], [8.35, 0.96, 7.47], [9.76, 8.33, 0.72], [6.53, 7.82, 9.75], [7.23, 1.6, 4.61], [10.2, 4.82, 1.83], [8.14, 7.63, 5.38], [6.83, 4.19, 3.14], [4.77, 3.28, 5.26], [3.11, 10.59, 8.02], [2.55, 0.82, 0.79], [6.25, 7.0, 6.76], [4.89, 9.28, 1.25], [1.59, 4.22, 4.56], [1.96, 8.84, 0.39], [7.68, 10.59, 10.56], [9.39, 10.51, 5.07], [4.53, 4.73, 7.14], [10.84, 10.87, 10.22], [6.44, 2.89, 0.08], [3.88, 7.59, 7.6], [9.09, 9.22, 8.96], [9.49, 6.28, 7.89], [0.62, 3.05, 9.97], [2.25, 2.54, 7.15], [5.31, 10.97, 10.4], [9.35, 8.08, 3.0], [1.43, 5.4, 7.65], [1.28, 0.9, 5.32], [7.46, 3.86, 6.86]]}}, "density": {"method": "It's an input.", "g_per_cm3": 2.47}, "pressure": {"method": "The static pressure at that density, in r²SCAN+rVV10 by our DFT code.", "known_error": "It was within 1.5 GPa of VASP's in 19 films. It depends on the quench, and isn't a prediction of a deposited film's stress.", "gpa": -6.8}, "thermal_conductivity": {"method": "Calculated by the harmonic theory of Allen and Feldman, in r²SCAN+rVV10 without spin, by our plane-wave PAW DFT code. That relaxed the cell's atoms again at its volume, to 0.003 eV/Å, and found its force constants by perturbation theory, at 500 eV and the k-point (¼, ¼, ¼). They were interpolated to 4×4×4 wavevectors. The long-ranged forces of the Born charges are left out in this cell, where the filled and empty levels at that k-point, which may be a defect's, lie within 0.5 eV, and the levels there are smeared by 0.05 eV. A mode's diffusivity sums its couplings to the others by the heat flux, and we gave that sum's delta function a Gaussian's standard deviation of 1.7 meV, which is four spacings of the lower half of the modes. The modes have Bose–Einstein statistics, and the structure is frozen at every temperature. Anharmonicity, the long free paths of sound waves, any electrons' heat and a film's interfaces are left out.", "known_error": "It failed its check, and can read far too low. For 17 films of silicon nitride, silicon and carbon at room temperature, it gave a median 0.7 of the measured value, and 0.4 to 1.0 for eight in ten. It told them apart no better than one constant does. Hydrogenated silicon came out at a third of the measured value, and a bulk diamond-like carbon at under a tenth. Three carbon films read 0.8 to 1.5 at room temperature, and 0.4 to 0.9 at 100 K.", "cautions": ["Some of these results are doubtful; see the notes after them."], "at_300_k_w_per_m_k": 1.13, "along_x_y_and_z_at_300_k_w_per_m_k": [1.07, 1.19, 1.12], "by_temperature_w_per_m_k": {"100 K": 0.457, "150 K": 0.724, "200 K": 0.912, "250 K": 1.04, "300 K": 1.13, "400 K": 1.24, "500 K": 1.29, "600 K": 1.33}, "notes_on_the_results": {"cautions": ["In this cell, halving or doubling the Gaussian changes the value at 100 K by 19%."]}}, "notes_on_the_results": {"remarks": ["3 of the 6 melts ended with crystallites or stacked layers, and are left out."]}, "run_times": ["r²SCAN+rVV10 relaxation, perturbation theory and Allen–Feldman sums in our DFT code (100 atoms): 469 s on 16 vCPUs (AMD EPYC)."]}